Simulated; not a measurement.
{"material": "WRh₃ on ZnO(0001)", "family": "contacts to zinc oxide and gallium oxide", "design": {"semiconductor": "ZnO", "face": "(0001)", "contact": "WRh3"}, "name": "WRh₃ on ZnO(0001)", "semiconductor": "ZnO", "semiconductor_face": "(0001)", "contact": "WRh3", "contact_structure": "relaxed from COD 1523678", "contact_space_group": "P6_3/mmc", "spin": "none, so any magnetic order is left out", "terminating_element": null, "segregated_element": null, "method": "Periodic cells of alternating semiconductor and contact, each with two interfaces and its own orientation of the contact, which takes the strain. The learned potential PET-MAD chose each cell's endings and arrangement. Our DFT code then relaxed all but the semiconductor's middle in r²SCAN (PAW, 480 eV). A barrier joins r²SCAN's Fermi level to the bulk's HSE06 band edges through the electrostatic potential in that middle, with spin–orbit coupling in the valence edge. It is the named face's, and the interface energy is the mean of that face's and the opposite one's. The interface energy is against the bulk semiconductor and the strained contact, whose strain energy is the learned potential's, at the chemical potentials given, which are in the middle of any range that is left free, and against the pure element for any added atoms. That with no reservoir has each cell at the potentials that favour it least, of those that the two crystals allow. A relaxation has settled once its forces are under 0.12 eV/Å and the next step promises under 0.03 eV, or once they are under 0.35 eV/Å and two steps have gained under 0.03 eV.", "check_against_measurements": {"summary": "This method failed its comparison with measurements on such contacts. Against published electron barriers of 28 contacts on ZnO and β-Ga₂O₃, it was 0.57 eV off (root mean square), and 0.28 eV too low on average. The difference between two contacts was 0.75 eV off, which is worse than the 0.25 eV of predicting none, as it makes barriers vary with the metal far more than measured ones do. Compounds and interface energies are unchecked. That comparison came before the search was made to favour stoichiometric faces, and a rerun of most of its cases was still worse than predicting none. The calculated gaps of ZnO and β-Ga₂O₃ are only 2.50 and 4.19 eV, against a measured 3.35 (as quoted in Allen's thesis, University of Canterbury, 2008) and 4.88 (as quoted by Mock et al., Physical Review B 96, 245205, 2017), so hole barriers are probably too low. So these values are this method's, and aren't known to be a real contact's.", "properties": {}}, "notes": ["with one cell, the barrier is that of the arrangement found, and another search could give a different one", "on this polar face the barrier is rough, as the potential's slope in the semiconductor's middle is followed in a straight line to the face", "every interface is clean and at 0 K; the search lets the outer 3 to 4 Å of each crystal mix, which for a reactive metal can take up most or all of the contact, as that may be only 11 Å thick", "the search is short and can miss the lowest arrangement, and the barriers have no image lowering or band bending", "the k-mesh is shifted to leave out the zone's centre, so states at a band's very edge aren't sampled; a negative barrier means that the Fermi level lies in the band, and its size is rough", "VASP supplied the band edges' small steps from the k-mesh to the true extrema, and the spin–orbit shift", "in choosing the cells, any more or less O than a stoichiometric face has was priced at whichever end of the semiconductor's range of chemical potentials favours it least", "the search could add or remove outer atoms, so the element that meets the contact needn't be the one that usually ends this face"], "electron_barrier_eV": 0.9, "hole_barrier_eV": 1.6, "hse06_band_gap_eV": 2.5, "interface_energy_J_per_m2": 2.0, "interface_energy_with_no_reservoir_J_per_m2": 2.0, "values_are": "means over the cells", "cells_without_a_result": 0, "barrier_standard_error_eV": 0.27, "barrier_standard_error_is": "from the 0.27 eV by which such a contact's cells usually scatter", "chemical_potentials_against_the_elements_eV": {"Zn": -1.64, "O": -1.64, "W": -0.56, "Rh": -0.19}, "cells": [{"contact_face": "(0001)", "contact_strains_percent": [2.6, 2.6], "area_angstrom2": 27.3, "formula": "O27Rh24W8Zn27", "electron_barrier_eV": 0.9, "hole_barrier_eV": 1.6, "interface_energy_J_per_m2": 2.0, "rough_electron_barrier_at_the_opposite_face_eV": -0.32, "k_mesh": [6, 6, 1], "largest_force_eV_per_angstrom": 0.08, "relaxation_settled": true, "thickest_mixed_layer_angstrom": 0.0, "contact_atoms": 32, "contact_atoms_over_3.6_angstrom_from_the_semiconductors": 24, "structure_from_the_learned_potential": {"lattice_angstrom": [[0.0, 5.61, 0.0], [-4.858, -2.805, 0.0], [1.219, 3.346, 40.894]], "species": ["W", "Rh", "Rh", "Rh", "Rh", "W", "Rh", "Rh", "O", "O", "O", "Zn", "Zn", "Zn", "O", "O", "O", "Zn", "Zn", "Zn", "O", "O", "O", "Zn", "Zn", "Zn", "O", "O", "O", "Zn", "Zn", "Zn", "O", "O", "O", "Zn", "Zn", "Zn", "O", "O", "O", "Zn", "Zn", "Zn", "O", "O", "O", "Zn", "Zn", "Zn", "O", "O", "O", "Zn", "Zn", "Zn", "O", "O", "O", "Zn", "Zn", "Zn", "Rh", "Rh", "Rh", "W", "Rh", "Rh", "Rh", "W", "Rh", "W", "Rh", "Rh", "Rh", "Rh", "W", "Rh", "Rh", "W", "Rh", "Rh", "Rh", "Rh", "W", "Rh"], "cartesian_positions_angstrom": [[-4.49, 2.294, -14.87], [-2.096, 3.762, -14.946], [-2.065, 0.919, -14.917], [-4.529, -0.504, -14.914], [-2.876, 2.346, -12.862], [-2.993, -0.351, -12.847], [-0.465, 3.725, -12.851], [-0.412, 0.793, -12.789], [-3.169, -0.107, -10.884], [-0.037, 0.084, -10.701], [-1.616, 2.812, -10.638], [-3.266, 1.897, -10.196], [-1.546, 4.644, -10.075], [-4.874, -0.895, -10.073], [-3.254, 1.851, -8.222], [-1.619, -0.923, -8.125], [-4.84, -0.92, -8.124], [-1.641, 2.795, -7.529], [-4.842, 2.806, -7.506], [-3.23, 0.017, -7.483], [-3.237, 0.006, -5.525], [0.004, 0.002, -5.542], [-1.624, 2.804, -5.557], [-0.006, 1.873, -4.902], [-1.616, 4.671, -4.902], [-3.237, 1.876, -4.893], [0.0, 1.87, -2.929], [-1.619, 4.675, -2.929], [-3.239, 1.87, -2.929], [-3.239, 0.0, -2.296], [0.0, 0.0, -2.296], [-1.619, 2.805, -2.296], [-3.239, 0.0, -0.316], [0.0, 0.0, -0.316], [-1.619, 2.805, -0.316], [0.0, 1.87, 0.316], [-1.619, 4.675, 0.316], [-3.239, 1.87, 0.316], [0.0, 1.87, 2.296], [-1.619, 4.675, 2.296], [-3.239, 1.87, 2.296], [-3.239, 0.0, 2.929], [0.0, 0.0, 2.929], [-1.619, 2.805, 2.929], [-3.238, -0.002, 4.909], [-0.0, -0.002, 4.907], [-1.619, 2.804, 4.914], [0.002, 1.864, 5.531], [-1.618, 4.676, 5.532], [-3.242, 1.867, 5.529], [-3.248, 1.862, 7.513], [-4.848, -0.948, 7.516], [-1.618, -0.928, 7.517], [-1.619, 2.8, 8.099], [-3.24, -0.003, 8.128], [-4.857, -2.811, 8.158], [-1.616, 2.795, 10.06], [-4.855, 2.791, 10.145], [-3.242, -0.001, 10.135], [-0.007, 1.883, 10.817], [-1.645, 4.644, 10.809], [-3.203, 1.86, 10.831], [-1.047, 1.373, 13.126], [-3.24, 3.044, 13.128], [-0.692, 4.108, 13.136], [-3.281, 0.042, 13.23], [-1.67, -0.03, 15.269], [-4.151, -1.318, 15.267], [-4.022, 1.477, 15.27], [-1.661, 2.846, 15.183], [-0.842, 4.224, 17.406], [-3.282, 0.046, 17.418], [-0.879, 1.454, 17.406], [-3.262, 2.87, 17.407], [-1.676, 0.04, 19.545], [-4.081, 1.438, 19.545], [-1.663, 2.851, 19.542], [-4.089, -1.344, 19.546], [-0.857, 4.242, 21.686], [-3.281, 0.045, 21.691], [-0.863, 1.465, 21.689], [-3.271, 2.852, 21.687], [-1.68, 0.044, 23.824], [-4.082, 1.429, 23.825], [-1.67, 2.862, 23.82], [-4.082, -1.344, 23.825]]}, "structure_relaxed_in_r2scan": {"lattice_angstrom": [[0.0, 5.61, 0.0], [-4.858, -2.805, 0.0], [1.244, 3.361, 40.854]], "species": ["W", "Rh", "Rh", "Rh", "Rh", "W", "Rh", "Rh", "O", "O", "O", "Zn", "Zn", "Zn", "O", "O", "O", "Zn", "Zn", "Zn", "O", "O", "O", "Zn", "Zn", "Zn", "O", "O", "O", "Zn", "Zn", "Zn", "O", "O", "O", "Zn", "Zn", "Zn", "O", "O", "O", "Zn", "Zn", "Zn", "O", "O", "O", "Zn", "Zn", "Zn", "O", "O", "O", "Zn", "Zn", "Zn", "O", "O", "O", "Zn", "Zn", "Zn", "Rh", "Rh", "Rh", "W", "Rh", "Rh", "Rh", "W", "Rh", "W", "Rh", "Rh", "Rh", "Rh", "W", "Rh", "Rh", "W", "Rh", "Rh", "Rh", "Rh", "W", "Rh"], "cartesian_positions_angstrom": [[-4.532, 2.283, -14.882], [-2.127, 3.734, -14.958], [-2.09, 0.888, -14.906], [-4.519, -0.503, -14.897], [-2.922, 2.311, -12.891], [-2.974, -0.372, -12.842], [-0.544, 3.741, -12.872], [-0.422, 0.806, -12.82], [-3.159, -0.089, -10.886], [-0.011, 0.072, -10.704], [-1.58, 2.839, -10.638], [-3.23, 1.912, -10.203], [-1.538, 4.672, -10.051], [-4.853, -0.9, -10.085], [-3.24, 1.854, -8.215], [-1.613, -0.915, -8.1], [-4.826, -0.919, -8.121], [-1.626, 2.797, -7.535], [-4.826, 2.811, -7.51], [-3.226, 0.025, -7.477], [-3.233, 0.007, -5.516], [0.01, 0.003, -5.539], [-1.62, 2.804, -5.556], [-0.002, 1.874, -4.903], [-1.61, 4.671, -4.905], [-3.232, 1.879, -4.893], [0.0, 1.87, -2.929], [-1.619, 4.675, -2.929], [-3.239, 1.87, -2.929], [-3.239, 0.0, -2.296], [0.0, 0.0, -2.296], [-1.619, 2.805, -2.296], [-3.239, 0.0, -0.316], [0.0, 0.0, -0.316], [-1.619, 2.805, -0.316], [0.0, 1.87, 0.316], [-1.619, 4.675, 0.316], [-3.239, 1.87, 0.316], [0.0, 1.87, 2.296], [-1.619, 4.675, 2.296], [-3.239, 1.87, 2.296], [-3.239, 0.0, 2.929], [0.0, 0.0, 2.929], [-1.619, 2.805, 2.929], [-3.238, -0.004, 4.896], [0.0, -0.003, 4.895], [-1.618, 2.802, 4.904], [0.004, 1.863, 5.539], [-1.618, 4.676, 5.54], [-3.242, 1.866, 5.536], [-3.25, 1.859, 7.505], [-4.845, -0.95, 7.508], [-1.617, -0.927, 7.51], [-1.618, 2.798, 8.11], [-3.239, -0.003, 8.151], [-4.855, -2.812, 8.18], [-1.613, 2.792, 10.056], [-4.852, 2.787, 10.152], [-3.24, -0.003, 10.14], [-0.01, 1.88, 10.826], [-1.639, 4.636, 10.812], [-3.197, 1.866, 10.84], [-1.023, 1.397, 13.155], [-3.251, 3.015, 13.153], [-0.735, 4.132, 13.164], [-3.281, 0.054, 13.276], [-1.667, -0.017, 15.294], [-4.152, -1.321, 15.286], [-4.037, 1.479, 15.293], [-1.67, 2.853, 15.196], [-0.84, 4.22, 17.42], [-3.286, 0.044, 17.412], [-0.881, 1.455, 17.42], [-3.267, 2.882, 17.42], [-1.67, 0.036, 19.543], [-4.083, 1.446, 19.546], [-1.663, 2.85, 19.536], [-4.095, -1.342, 19.547], [-0.856, 4.243, 21.667], [-3.283, 0.046, 21.674], [-0.862, 1.452, 21.673], [-3.278, 2.853, 21.669], [-1.669, 0.034, 23.795], [-4.087, 1.439, 23.796], [-1.671, 2.864, 23.793], [-4.079, -1.354, 23.793]]}}], "run_times": ["structure search with the learned potential PET-MAD (86 atoms): 366 s on 16 vCPUs (AMD EPYC).", "r²SCAN relaxation in our DFT code (86 atoms): 293 s on 16 vCPUs (Intel Xeon).", "r²SCAN single point in our DFT code (86 atoms): 255 s on 16 vCPUs (AMD EPYC)."]}